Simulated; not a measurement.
{"formula": "Cs2LiVS4", "space_group": "Fddd", "property": "large polarons", "method": {"name": "r²SCAN+rVV10, by Fröhlich's model and Feynman's solution of it, from the band masses, the Born charges and the vibrations at Γ, with the response to a field in r²SCAN", "program": "dft", "known_error": "In our tests on six simple semiconductors and halides, the electrons' coupling lay within 20% of the value that follows from measurements in five (listed by Devreese, arXiv:cond-mat/0004497) and was half of it in CuCl (whose measured phonon we took from memory), and holes, edges of d or f bands and compounds of Pb, Bi or Po weren't tested."}, "notes": ["Masses are in electron masses, at the polar phonons' energy from each band edge, and α is the Fröhlich coupling. The model leaves out short-range forces, which can trap a carrier whatever its α.", "The remaining notes are on the crystal's structure and ground state.", "The gap in r²SCAN+rVV10 is typically 20 to 30% too narrow, by our tests."], "caution": "Some of these results are doubtful; see the notes after them.", "structure": {"origin_choice": 2, "cell": {"a": 5.831, "b": 13.601, "c": 24.207}, "sites": [["Cs", "16g", 0.125, 0.125, 0.4475], ["Li", "8a", 0.125, 0.125, 0.125], ["V", "8b", 0.125, 0.125, 0.625], ["S", "32h", 0.0921, 0.2847, 0.9257]], "relaxed_in": "r²SCAN+rVV10", "starting_structure": "a measured one from the Crystallography Open Database"}, "values": {"electron_frohlich_coupling": 4.14, "electron_polaron_binding_meV": 85, "electron_polaron_mass_m_e": 4.3, "hole_frohlich_coupling": 5.24, "hole_polaron_binding_meV": 109, "hole_polaron_mass_m_e": null, "mean_longitudinal_polar_phonon_meV": 20}, "ground_state": {"method": "r²SCAN+rVV10", "program": "dft", "energy_above_hull_meV_per_atom": 0, "magnetic_order": "none"}, "notes_on_the_results": {"notes": ["ε∞ is 3.65 and ε₀ is 6.30, and 1/ε∞ − 1/ε₀, as a mean over directions, is 0.115. The longitudinal polar modes that screen most lie between 12 and 64 meV. One mean stands for them only roughly.", "Electrons, at Γ: the conductivity mass is 1.5, and α uses ⟨√m⟩² = 1.6. Summed over the polar modes, α is 4.14, and with a mean phonon of 19 meV the length √(ħ/2mω) is 11.1 Å. The polaron is bound by 85.2 meV, and its mass is 4.3.", "Holes, at Γ: the conductivity mass is 2.3, and α uses ⟨√m⟩² = 2.6. Summed over the polar modes, α is 5.24, and with a mean phonon of 19 meV the length √(ħ/2mω) is 8.7 Å. The polaron is bound by 109 meV, and its mass is 50. With the band's anisotropy, the coupling is taken to add to the polaron's mass as α = 7.49 would in a round band. By direction and band, the masses run from about 1.5 to 8.4 or more, so one mass stands for them only roughly. The polaron's mass counts as no value, since at so strong a coupling it rises steeply with any error in α, and the carrier may trap itself.", "The lowest vibration at Γ, at 14 cm⁻¹, is too near zero to tell whether the crystal would distort."]}, "run_times": {"this_property": ["r²SCAN+rVV10 finite-difference Γ-point phonons with their ground state (16 atoms, 40 k-points): 48 s on 16 vCPUs (AMD EPYC).", "r²SCAN DFPT permittivity and Born charges with their ground state (16 atoms, 40 k-points, further k-points of its own for the field's response): 20 s on 16 vCPUs (AMD EPYC).", "r²SCAN+rVV10 single point with band energies (16 atoms, 20 k-points, bands at 56 k-points): 11 s on 16 vCPUs (AMD EPYC).", "r²SCAN+rVV10 single point with band energies (16 atoms, 20 k-points, bands at 8 k-points): 15 s on 4 vCPUs (AMD EPYC).", "Together these used 22 vCPU-minutes."]}}